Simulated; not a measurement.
{"formula": "CsP7", "space_group": "Pbcm", "property": "surface energy and band edges", "of": {"face": "(1 0 0)", "termination": "P, with 2 P at 0.74 Å beneath it as cut"}, "method": {"name": "r²SCAN+rVV10 on a slab, with HSE06 for the band edges that are marked so", "program": "dft", "known_error": "In our tests on ten faces, ionisation energies were on average 0.4 eV off in HSE06 and 0.8 in r²SCAN, and up to 1.1 and 1.7 too low (MgO), and seven faces' affinities 0.3 and 0.4 eV off on average, and up to 0.9 and 1.2; the surface energy is untested."}, "notes": ["The cut breaks 17.4 Cs–P (3.68 to 3.86 Å) bonds per nm², for the two new faces together.", "The slab is bare and stoichiometric. A learned potential (PET-OMat) chose its cut and starting positions, from which r²SCAN+rVV10 relaxed it, with its middle held. A reconstruction may have been missed.", "The remaining notes are on the crystal's structure and ground state.", "The gap in r²SCAN+rVV10 is typically 20 to 30% too narrow, by our tests."], "values": {"surface_energy_J_per_m2": 0.23, "ionisation_energy_eV": 4.28, "electron_affinity_eV": 2.89, "ionisation_energy_hse06_eV": 4.5, "electron_affinity_hse06_eV": 2.61, "gap_at_face_eV": 1.4, "tensile_surface_stress_averaged_over_directions_N_per_m": 0.2, "outer_atoms_move_out_from_slab_middle_A": {"P": 0.06}}, "structure": {"cell": {"a": 9.086, "b": 9.469, "c": 9.708}, "sites": [["Cs", "4c", 0.2132, 0.25, 0], ["P", "4d", 0.0836, 0.686, 0.25], ["P", "4d", 0.2516, 0.5283, 0.25], ["P", "4d", 0.4419, 0.6624, 0.25], ["P", "8e", 0.1646, 0.6242, 0.6348], ["P", "8e", 0.3964, 0.6772, 0.5898]], "relaxed_in": "r²SCAN+rVV10", "starting_structure": "a calculated one from the Materials Project", "slab": {"atoms": 96, "thickness_A": 27.3, "surface_cell": {"a": 9.47, "b": 9.71, "gamma": 90.0}}}, "ground_state": {"method": "r²SCAN+rVV10", "program": "dft", "energy_above_hull_meV_per_atom": 0, "magnetic_order": "none"}, "notes_on_the_results": {"notes": ["Another cut of this face gives 0.19 J/m²."]}, "run_times": {"this_property": ["The learned potential PET-OMat, first guess at the structure, which DFT may not use (32 atoms): 15 s on 4 vCPUs (AMD EPYC).", "The learned potential PET-OMat, screening and relaxations of candidate slabs, 3 runs (at most 128 atoms): from 2.2 min (1 face) to 12 min (12 faces) on 16 vCPUs (AMD EPYC), summing to 16 min.", "r²SCAN+rVV10 relaxation in a fixed cell, 10 runs (cell with vacuum): from 30 s (64 atoms, 4 k-points, 7 steps) to 92 s (96 atoms, 6 k-points, 6 steps) on 16 vCPUs (AMD EPYC), summing to 8.3 min.", "r²SCAN+rVV10 single point, 19 runs: from 7 s (32 atoms, 3×3×3 k-mesh) to 53 s (96 atoms, 9 k-points, cell with vacuum) on 16 vCPUs (AMD EPYC), summing to 7.2 min.", "r²SCAN+rVV10 single point with band energies, 6 runs: from 8 s (32 atoms, 3×3×3 k-mesh, bands at 1 k-point) to 2.1 min (96 atoms, 9 k-points, bands at 12 k-points, cell with vacuum) on 16 vCPUs (AMD EPYC), summing to 7.8 min.", "HSE06 single point with band energies (32 atoms, 8 k-points, bands at 1 k-point): 22 s on 32 vCPUs (AMD EPYC).", "HSE06 single point, 5 runs (64 atoms, cell with vacuum): from 76 s (2 k-points) to 2.2 min (4 k-points) on 16 vCPUs (AMD EPYC), summing to 8.2 min.", "Together these used 13 vCPU-hours.", "These runs were for 5 cuts of its faces together."]}}